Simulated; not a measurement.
{"material": "amorphous SiO₂/largely crystalline HfO₂ with an oxide layer of 75% Dy and 25% Ce", "family": "dipole layers between amorphous silica and largely crystalline hafnia", "design": {"dopant": "Ce", "codopant": "Dy", "share": 75}, "added_cations_1e14_per_cm2": {"Ce": 1.81, "Dy": 5.44}, "method": "Learned potentials made this structure. NEP89 quenched the two films, and PET-MAD relaxed them, and then, with every mass set to 25 u, melted the middle of the stack at 5000 K, held it at 3200 K for 4.5 ps, cooled it to 1400 K in 9 ps and then to 100 K, and relaxed it. r²SCAN in our DFT code at 500 eV (PAW, Γ point, dipole correction) then relaxed it for up to 12 steps, towards 0.12 eV/Å. Atoms tagged 0 stayed where the potentials put them, and those tagged 2 moved as one body. The undoped stacks' and crystalline oxides' values were calculated beforehand in our DFT code, with the same PAW files. A threshold shift is the vacuum step of a blank, which is the same stack with a layer of HfO₂, less this stack's. The learned potential is poor for open 4f shells, so it melted Y in place of Dy, and only the DFT relaxation tells the two apart. There Dy is trivalent, with its 4f electrons held in the core, so their levels are left out of the gap.", "check_against_measurements": "This method missed its check: for six elements, differences between mean shifts were 0.32 V off, where 0.25 was allowed and predicting no change gives 0.44. That supports a large change's direction, and not its size. The other quantities are unchecked. No measured shift was compared for Ce. Measured with Dy alone, in other stacks: about −0.25 V from a 1 nm cap, of which an unknown share reached the interface (Van Elshocht et al., Journal of Vacuum Science and Technology B 27, 209, 2009).", "limits": "There is no silicon channel, gate metal or fixed charge, and the layer was put at the interface by hand. The potentials have no explicit long-range electrostatics. PET-MAD's energies favour large dipoles more than r²SCAN's do, so it probably exaggerates differences between layers. The slab's free faces can set its gap. The melt's height is fixed by an assumed volume for each oxide, which the added thickness mostly repeats.", "note": "This is one small glass. Its step scatters from glass to glass by 0.6 to 1.2 V, depending on the layer, so only the mean of many is a prediction. A state's shares are as our DFT code divides it among the atoms, and another division would give other shares.", "caution": "Some of these results are doubtful; see the notes after them.", "zero_of_the_shifts": "The blank only adds HfO₂ to HfO₂, which should shift nothing, yet its vacuum step lies 0.26 ± 0.05 V from that of the stack with no layer, for an unknown cause. So the zero of these shifts is unsure by about that much, and those from the blank were mostly more negative than the measured ones.", "threshold_shift_of_all_cells_V": {"mean": -0.515, "standard_error": 0.065, "cells": 123, "mean_from_the_stack_with_no_layer": -0.246}, "r2SCAN": {"vacuum_step_hafnia_less_silica_eV": -0.849, "slab_gap_eV": 1.749, "highest_filled_state_shares": {"O": 0.93, "Si": 0.0, "Hf": 0.03, "Dy": 0.01, "Ce": 0.03}, "lowest_empty_state_shares": {"O": 0.04, "Si": 0.0, "Hf": 0.0, "Dy": 0.0, "Ce": 0.95}, "threshold_shift_V": -0.928, "largest_force_left_eV_per_angstrom": 0.609, "dopants": {"Ce": {"effective_coordination_number": 4.96, "oxygen_bond_angstrom": 2.225, "share_of_its_oxygens_on_Si": 0.2, "share_of_its_oxygens_on_Hf": 0.6}, "Dy": {"effective_coordination_number": 5.21, "oxygen_bond_angstrom": 2.257, "share_of_its_oxygens_on_Si": 0.52, "share_of_its_oxygens_on_Hf": 0.48}}, "Si_O_Si_bridges": 42, "oxygens_on_one_Si": 12, "O_O_bonds": 0}, "structure_from_the_learned_potentials": {"cell_angstrom": [10.5, 10.5, 30.0], "elements": "O O Si O Si Si Si O O O O Si O O O O O O O Si O Si O Si O Si Si O O Si O Si O O O O O Si O O Si O Si Si O O Si O O O O Si Si O O O Si O Si O O O O O O O O Si O Si Si O O O O O Hf O O Hf Hf Hf O O Hf O O O O O Hf O O Hf Hf Hf Hf O O O O O Hf O Hf O O O Hf O O O O O O O Hf Hf Hf Hf Hf O Hf Hf O O O O O O Hf O O Hf O O O Hf O O Hf O O O O Dy O O O Dy Dy O Dy O O O O O O O Ce O Dy Ce Dy", "tags": "101011100100100101101010100100100100001110111010000001001110011101100010112121111111211222211212121111211221211222221111112121111111211112211111111111111111111111111", "positions_angstrom": [[3.547, 1.135, 10.017], [4.858, 1.587, 7.74], [4.946, 6.796, 9.61], [4.294, 5.002, 6.818], [6.422, 2.985, 12.032], [3.434, 1.867, 11.491], [2.122, 5.576, 13.341], [9.667, 4.363, 6.223], [8.791, 8.791, 8.366], [4.951, 2.212, 11.924], [9.619, 6.216, 7.886], [8.195, 3.984, 6.843], [4.24, 5.774, 10.649], [8.882, 0.385, 5.271], [7.023, 5.058, 6.487], [10.217, 2.89, 10.038], [2.601, 3.229, 6.007], [3.754, 8.92, 11.928], [10.482, 1.569, 12.971], [2.325, 1.642, 6.107], [2.35, 10.48, 16.444], [7.65, 1.052, 6.117], [2.267, 2.938, 11.243], [9.894, 7.629, 8.622], [6.303, 9.303, 12.651], [5.708, 5.776, 7.075], [1.197, 8.036, 6.346], [10.115, 7.113, 12.806], [0.794, 8.129, 7.944], [0.125, 5.529, 6.792], [5.696, 7.935, 10.478], [8.999, 10.402, 8.372], [2.305, 1.253, 7.711], [1.027, 9.259, 11.65], [0.942, 1.291, 5.365], [7.701, 0.554, 7.669], [5.988, 5.991, 8.663], [3.509, 1.893, 8.617], [8.1, 10.468, 14.179], [8.891, 9.137, 11.976], [4.729, 5.488, 12.208], [0.524, 9.231, 5.494], [5.241, 8.302, 11.997], [2.422, 9.546, 12.551], [2.425, 2.514, 15.886], [8.339, 3.732, 8.44], [9.322, 6.943, 14.218], [3.242, 3.494, 8.627], [4.696, 9.592, 7.183], [5.389, 7.23, 6.413], [7.774, 2.646, 6.064], [4.857, 0.524, 6.482], [4.173, 8.086, 7.091], [9.135, 4.744, 11.08], [3.883, 7.493, 8.585], [3.593, 0.827, 5.498], [8.705, 3.557, 10.029], [10.159, 10.094, 19.731], [10.201, 8.231, 11.657], [1.544, 5.079, 7.452], [6.196, 0.616, 5.584], [7.932, 7.858, 14.136], [1.968, 6.432, 11.986], [10.175, 7.441, 10.22], [0.556, 6.672, 5.726], [9.372, 0.308, 9.854], [2.088, 9.286, 14.077], [10.387, 0.167, 5.851], [2.803, 8.039, 6.23], [2.924, 4.26, 7.222], [7.832, 9.266, 13.221], [10.269, 0.291, 7.462], [4.954, 2.778, 21.475], [8.456, 1.089, 21.901], [6.076, 4.566, 22.905], [2.188, 6.166, 14.864], [1.801, 6.312, 23.882], [5.058, 6.323, 21.331], [4.42, 7.28, 16.669], [1.612, 6.269, 20.082], [8.63, 4.41, 16.247], [5.846, 10.156, 18.638], [9.527, 2.83, 15.335], [8.47, 8.252, 21.95], [9.486, 1.064, 23.66], [3.774, 9.982, 18.605], [2.04, 1.01, 19.572], [6.074, 1.065, 22.912], [8.272, 2.813, 24.006], [3.13, 8.064, 23.843], [6.964, 6.318, 22.287], [8.326, 4.193, 18.254], [10.313, 7.629, 15.322], [1.801, 9.809, 23.885], [4.04, 8.078, 21.982], [6.964, 2.815, 22.287], [1.557, 2.993, 20.173], [8.27, 6.308, 24.002], [8.932, 5.374, 14.354], [3.004, 4.606, 20.302], [10.076, 2.613, 19.796], [0.687, 8.034, 20.644], [9.488, 4.564, 23.647], [1.148, 8.395, 17.89], [3.057, 1.315, 17.734], [3.126, 1.062, 23.833], [0.049, 2.806, 22.944], [3.214, 7.791, 20.004], [6.964, 9.816, 22.29], [8.454, 4.443, 21.97], [2.577, 6.385, 22.048], [8.269, 9.81, 24.013], [0.048, 6.311, 22.946], [0.048, 9.81, 22.955], [6.073, 8.066, 22.914], [0.761, 4.559, 24.72], [4.081, 4.592, 21.988], [4.09, 1.028, 22.099], [4.454, 6.639, 18.596], [9.064, 4.668, 20.024], [6.446, 3.207, 18.35], [2.459, 6.033, 18.158], [9.486, 8.064, 23.656], [9.155, 8.201, 20.009], [3.128, 4.566, 23.832], [5.875, 8.092, 18.655], [3.603, 4.815, 13.141], [2.619, 9.827, 21.94], [0.933, 4.447, 13.157], [10.086, 6.384, 19.178], [9.958, 7.185, 17.25], [5.04, 9.848, 21.338], [0.761, 1.064, 24.729], [8.805, 1.066, 19.843], [7.879, 6.356, 20.453], [6.328, 9.997, 16.723], [0.511, 4.691, 20.728], [1.8, 2.811, 23.88], [0.76, 8.058, 24.727], [7.41, 9.887, 20.215], [1.78, 9.437, 19.574], [7.363, 2.928, 20.264], [2.184, 3.156, 18.291], [2.506, 2.593, 21.974], [6.027, 4.565, 12.09], [7.898, 1.115, 15.943], [7.575, 1.201, 18.275], [4.986, 1.729, 18.22], [2.647, 0.685, 12.356], [0.958, 4.755, 10.917], [0.494, 1.105, 10.956], [7.396, 2.798, 10.695], [9.34, 3.46, 13.199], [9.991, 0.368, 16.247], [8.151, 6.372, 16.578], [0.024, 5.138, 16.813], [5.166, 6.926, 12.857], [6.971, 3.182, 16.392], [7.304, 2.639, 13.306], [5.398, 4.909, 18.432], [2.041, 4.486, 16.52], [8.626, 8.404, 18.077], [2.467, 8.275, 16.02], [0.81, 0.991, 14.982], [6.628, 7.885, 16.524]]}, "structure_after_r2SCAN": {"cell_angstrom": [10.5, 10.5, 30.0], "elements": "O O Si O Si Si Si O O O O Si O O O O O O O Si O Si O Si O Si Si O O Si O Si O O O O O Si O O Si O Si Si O O Si O O O O Si Si O O O Si O Si O O O O O O O O Si O Si Si O O O O O Hf O O Hf Hf Hf O O Hf O O O O O Hf O O Hf Hf Hf Hf O O O O O Hf O Hf O O O Hf O O O O O O O Hf Hf Hf Hf Hf O Hf Hf O O O O O O Hf O O Hf O O O Hf O O Hf O O O O Dy O O O Dy Dy O Dy O O O O O O O Ce O Dy Ce Dy", "tags": "101011100100100101101010100100100100001110111010000001001110011101100010112121111111211222211212121111211221211222221111112121111111211112211111111111111111111111111", "positions_angstrom": [[3.574, 1.204, 10.047], [4.858, 1.587, 7.74], [4.94, 6.804, 9.625], [4.294, 5.002, 6.818], [6.06, 3.187, 12.148], [3.169, 1.954, 11.447], [1.759, 5.631, 13.231], [9.667, 4.363, 6.223], [8.791, 8.791, 8.366], [4.579, 2.481, 12.023], [9.619, 6.216, 7.886], [8.195, 3.984, 6.843], [4.211, 5.827, 10.701], [8.882, 0.385, 5.271], [7.023, 5.058, 6.487], [9.655, 2.956, 10.636], [2.601, 3.229, 6.007], [3.586, 9.116, 11.743], [9.998, 1.546, 13.044], [2.325, 1.642, 6.107], [0.929, 10.459, 16.455], [7.65, 1.052, 6.117], [1.93, 2.908, 11.057], [9.894, 7.629, 8.622], [6.1, 9.591, 12.51], [5.708, 5.776, 7.075], [1.197, 8.036, 6.346], [9.902, 7.179, 12.75], [0.794, 8.129, 7.944], [0.125, 5.529, 6.792], [5.646, 7.976, 10.488], [8.999, 10.402, 8.372], [2.305, 1.253, 7.711], [0.866, 9.336, 11.722], [0.942, 1.291, 5.365], [7.701, 0.554, 7.669], [5.988, 5.991, 8.663], [3.509, 1.893, 8.617], [7.932, 10.433, 14.264], [8.774, 9.306, 11.953], [4.501, 5.697, 12.328], [0.524, 9.231, 5.494], [5.063, 8.496, 11.925], [2.293, 9.625, 12.574], [1.467, 2.423, 15.704], [8.339, 3.732, 8.44], [8.882, 6.982, 14.004], [3.242, 3.494, 8.627], [4.696, 9.592, 7.183], [5.389, 7.23, 6.413], [7.774, 2.646, 6.064], [4.857, 0.524, 6.482], [4.173, 8.086, 7.091], [8.85, 5.159, 10.769], [3.883, 7.493, 8.585], [3.593, 0.827, 5.498], [8.348, 3.794, 10.075], [9.012, 10.225, 19.497], [10.052, 8.328, 11.64], [1.544, 5.079, 7.452], [6.196, 0.616, 5.584], [7.552, 7.877, 13.753], [1.686, 6.424, 11.832], [10.128, 7.525, 10.218], [0.556, 6.672, 5.726], [9.314, 0.363, 9.84], [2.088, 9.168, 14.059], [10.387, 0.167, 5.851], [2.803, 8.039, 6.23], [2.924, 4.26, 7.222], [7.608, 9.382, 13.114], [10.269, 0.291, 7.462], [3.771, 2.918, 21.161], [7.277, 1.232, 21.587], [4.87, 4.712, 22.606], [1.489, 6.182, 14.721], [0.595, 6.458, 23.583], [3.868, 6.46, 20.99], [3.433, 7.277, 16.578], [0.42, 6.455, 19.722], [7.731, 4.476, 15.947], [4.665, 10.221, 18.44], [9.256, 3.221, 15.223], [7.238, 8.37, 21.674], [8.28, 1.209, 23.361], [2.634, 10.087, 18.351], [1.01, 1.169, 19.485], [4.868, 1.211, 22.613], [7.066, 2.959, 23.707], [1.924, 8.21, 23.544], [5.758, 6.464, 21.988], [7.231, 4.323, 17.934], [9.706, 7.71, 15.24], [0.595, 9.955, 23.586], [2.844, 8.208, 21.702], [5.758, 2.96, 21.988], [0.384, 3.155, 19.898], [7.064, 6.454, 23.703], [8.494, 5.431, 14.114], [1.86, 4.799, 19.939], [8.913, 2.739, 19.566], [-0.527, 8.164, 20.473], [8.282, 4.71, 23.348], [-0.001, 8.381, 17.856], [1.915, 1.405, 17.528], [1.92, 1.207, 23.534], [-1.157, 2.951, 22.644], [2.013, 7.923, 19.754], [5.758, 9.961, 21.991], [7.247, 4.574, 21.678], [1.398, 6.505, 21.758], [7.063, 9.955, 23.714], [-1.158, 6.457, 22.647], [-1.158, 9.955, 22.656], [4.867, 8.211, 22.615], [-0.445, 4.704, 24.42], [2.866, 4.732, 21.695], [2.878, 1.184, 21.781], [3.298, 6.615, 18.471], [7.9, 4.789, 19.754], [5.375, 3.288, 18.014], [1.363, 6.149, 17.786], [8.28, 8.21, 23.356], [7.979, 8.333, 19.777], [1.922, 4.711, 23.532], [4.716, 8.176, 18.567], [3.31, 5.042, 13.197], [1.414, 9.943, 21.648], [0.626, 4.454, 12.961], [8.884, 6.533, 18.971], [8.898, 7.272, 17.059], [3.849, 10.006, 21.007], [-0.445, 1.21, 24.43], [7.653, 1.19, 19.505], [6.68, 6.478, 20.174], [5.19, 9.956, 16.486], [-0.647, 4.851, 20.439], [0.594, 2.956, 23.581], [-0.446, 8.204, 24.428], [6.281, 9.996, 19.945], [0.585, 9.594, 19.433], [6.209, 3.066, 19.945], [0.93, 3.21, 17.998], [1.352, 2.832, 21.704], [5.778, 4.75, 12.461], [6.601, 1.047, 15.763], [6.274, 1.257, 18.043], [3.832, 1.87, 17.864], [2.414, 0.779, 12.349], [0.619, 4.884, 10.776], [0.269, 1.153, 11.123], [6.961, 3.205, 10.748], [9.054, 3.523, 13.003], [8.546, 1.03, 16.636], [7.198, 6.427, 16.127], [-1.038, 5.281, 16.786], [4.887, 7.185, 12.883], [6.08, 3.196, 16.049], [6.977, 2.635, 13.319], [4.346, 4.972, 18.17], [0.782, 4.382, 16.136], [7.46, 8.451, 17.805], [1.524, 8.188, 15.956], [-0.522, 0.953, 15.156], [5.553, 7.82, 16.533]]}, "notes_on_the_results": {"known_limit": "Where our DFT code holds a lanthanide's 4f shell in the core, it uses pslibrary's PAW files with an added f projector. That projector was set by agreement with VASP, so a repeat in VASP isn't wholly independent. "}, "run_times": ["melt and quench of 2 cells with the learned potential PET-MAD, 64 runs (165 atoms): 2,135 to 6,013 s each on 4 vCPUs (AMD EPYC, Intel Xeon).", "r²SCAN relaxation in our DFT code, 128 runs (165 atoms): 300 to 4,334 s each on 16 vCPUs (AMD EPYC, Intel Xeon).", "HSE06 single point in our DFT code, 4 runs (165 atoms): 596 to 1,143 s each on 16 vCPUs (AMD EPYC, Intel Xeon)."]}